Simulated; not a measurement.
{"formula": "Ba2InSbO6", "space_group": "Fm-3m", "property": "Seebeck coefficient against doping and temperature", "of": {"carriers": "holes"}, "method": {"name": "Boltzmann equation at a constant relaxation time, on r²SCAN's bands with spin–orbit coupling", "program": "The DFT code and BoltzTraP2 26.3.1"}, "notes": ["BoltzTraP2 interpolated the bands from 66 k-points that symmetry leaves distinct, and misses further points near the edges by about 1 meV.", "Each mass is that of one parabolic band with as many holes and the same conductivity or Seebeck coefficient.", "While one sign of carrier conducts, the coefficient depends on how the relaxation time changes with energy, and not on its length. The second set of values has scattering in proportion to the density of states, which in doped crystals missed measurements by more, nearly always falling short, and sometimes had the wrong sign.", "Doping only moves the Fermi level in the static crystal's bands, which is crude at 10²¹ per cm³. Phonon drag and polarons are left out, and whether the crystal can be so doped or so heated isn't calculated.", "The remaining notes are on the crystal's structure and ground state.", "The gap of an oxide of Zn, Cd, In or tetravalent Sn in r²SCAN is often half the real one."], "caution": "Some of these results are doubtful; see the notes after them.", "values": {"net_doping_per_cm3": [1e+18, 1e+19, 1e+20, 1e+21], "seebeck_coefficient_microvolt_per_K": {"300 K": [738, 539, 343, 156], "600 K": [808, 609, 411, 215], "900 K": [842, 644, 445, 247]}, "seebeck_coefficient_with_scattering_by_density_of_states_microvolt_per_K": {"300 K": [676, 478, 286, 126], "600 K": [773, 575, 378, 188], "900 K": [761, 614, 416, 220]}, "conductivity_over_relaxation_time_1e18_per_ohm_m_s": {"300 K": [0.014, 0.14, 1.4, 13], "600 K": [0.012, 0.12, 1.2, 12], "900 K": [0.01, 0.1, 1.0, 10]}, "fermi_level_below_the_valence_band_top_eV": {"300 K": [-0.15, -0.09, -0.03, 0.05], "600 K": [-0.36, -0.24, -0.12, 0.01], "900 K": [-0.6, -0.42, -0.24, -0.05]}, "conductivity_mass_in_electron_masses": {"300 K": [2.1, 2.1, 2.1, 2.2], "600 K": [2.3, 2.3, 2.3, 2.4], "900 K": [2.7, 2.7, 2.7, 2.8]}, "seebeck_mass_in_electron_masses": {"300 K": [6.6, 6.6, 6.6, 6.4], "600 K": [5.7, 5.7, 5.7, 5.5], "900 K": [5.0, 5.0, 4.9, 4.8]}, "highest_power_factor_over_relaxation_time_1e10_W_per_m_K2_s": {"300 K": 32, "600 K": 54, "900 K": 62}, "doping_at_that_power_factor_per_cm3": {"300 K": 1e+21, "600 K": 1e+21, "900 K": 1e+21}, "seebeck_coefficient_at_that_power_factor_microvolt_per_K": {"300 K": 159, "600 K": 215, "900 K": 247}, "gap_of_these_bands_eV": 1.66}, "structure": {"cell": {"a": 8.291}, "sites": [["Ba", "8c", 0.25, 0.25, 0.25], ["In", "4a", 0, 0, 0], ["Sb", "4b", 0.5, 0.5, 0.5], ["O", "24e", 0.26, 0, 0]], "relaxed_in": "r²SCAN", "starting_structure": "a calculated one from the Materials Cloud three-dimensional crystals database, as copied in the data set Massive Atomic Diversity"}, "ground_state": {"method": "r²SCAN", "program": "dft", "energy_above_hull_meV_per_atom": 0, "magnetic_order": "none"}, "notes_on_the_results": {"notes": ["The bands have a gap of 1.66 eV, against a gap of 1.66 eV without spin–orbit coupling.", "Within 0.3 eV of their top, the valence bands have maxima at Γ (one valley, shared by 2 bands) and at Γ (one valley, 0.02 eV lower).", "At 900 K and light doping, the undoped crystal's own electrons and holes shrink the second set's values, which then hang on the gap.", "The highest power factor is sought among the dopings of 10¹⁷ to 10²¹ per cm³ that give the coefficient the carriers' own sign, and leave the Fermi level within 0.5 eV of the gap. At 600 and 900 K it is still rising at one of those limits."], "on_the_method": {"known_error": "In our only tests with gaps over 1 eV in r²SCAN, on three oxides and TiCoSb, whose gaps reach 2.2 eV, it fell short of all 14 measured coefficients, typically by a third."}}, "run_times": {"this_property": ["r²SCAN+SOC single point with band energies, 2 runs (10 atoms, 4×4×4 k-mesh): 11 s (bands at 10 k-points) and 15 s (bands at 20 k-points) on 4 vCPUs (AMD EPYC).", "r²SCAN+SOC single point with band energies (10 atoms, 4×4×4 k-mesh, bands at 64 k-points): 12 s on 16 vCPUs (AMD EPYC).", "BoltzTraP2, band interpolation and Boltzmann transport (10 atoms, 12 bands, 66 irreducible k-points): 6 s on 4 vCPUs (Intel Xeon).", "BoltzTraP2, band interpolation and search for valleys (10 atoms, 12 bands, 66 irreducible k-points): 3 s on 4 vCPUs (Intel Xeon).", "Together these used 5.5 vCPU-minutes."]}}